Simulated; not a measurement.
{"formula": "K5HCl4", "space_group": "Immm", "property": "spin–orbit splittings at the band edges", "method": {"name": "r²SCAN with spin–orbit coupling", "program": "dft", "known_error": "In our tests on 11 semiconductors with no atom heavier than tellurium, r²SCAN's split-off energies were typically 5% under the measured ones (in Carrier and Wei, arXiv:cond-mat/0403409), while its gaps are usually too narrow, and its spin splittings have had only one test against measurement (Sakano et al., arXiv:1205.3005)."}, "notes": ["The bands, and so the gap, were made self-consistent with spin–orbit coupling, with no atom moved.", "The crystal has an inversion, which with time reversal keeps every level twofold, so no band's spins are split.", "Coordinates of k are in the reciprocal axes of the conventional cell.", "The remaining notes are on the crystal's structure and ground state.", "The gap in r²SCAN+rVV10 is typically 20 to 30% too narrow, by our tests."], "values": {"r²SCAN_gap_without_the_coupling_eV": 4.27, "r²SCAN_gap_with_the_coupling_eV": 4.27, "valence_top_at": "near k = (0.5, 0.5, 0.33)", "conduction_bottom_at": "zone-boundary point k = (0, 0, 1)", "valence_spin_splitting_meV": 0, "valence_spin_splitting_coefficient_α_eV_Å": 0, "conduction_spin_splitting_meV": 0, "conduction_spin_splitting_coefficient_α_eV_Å": 0}, "structure": {"cell": {"a": 4.328, "b": 6.181, "c": 21.748}, "sites": [["K", "2a", 0, 0, 0], ["K", "4i", 0, 0, 0.202], ["K", "4i", 0, 0, 0.4089], ["H", "2d", 0.5, 0, 0.5], ["Cl", "4j", 0.5, 0, 0.0997], ["Cl", "4j", 0.5, 0, 0.3045]], "relaxed_in": "r²SCAN+rVV10", "starting_structure": "a calculated one from the Alexandria database"}, "ground_state": {"method": "r²SCAN+rVV10", "program": "dft", "energy_above_hull_meV_per_atom": 11, "magnetic_order": "none"}, "notes_on_the_results": {"notes": ["Without the coupling, neither edge is a threefold level that lies clear of the other bands, so no split-off energy is given."]}, "run_times": {"this_property": ["r²SCAN single point, 2 runs (10 atoms): 11 s (36 k-points) and 14 s (200 k-points) on 4 vCPUs (Intel Xeon).", "r²SCAN single point with band energies, 3 runs (10 atoms, 36 k-points): from 8 s (bands at 15 k-points) to 15 s (bands at 63 k-points) on 4 vCPUs (Intel Xeon), summing to 37 s.", "r²SCAN+SOC single point with band energies (10 atoms, 36 k-points, with a search for the band edges over many further k-points): 11 s on 16 vCPUs (Intel Xeon).", "Together these used 7.1 vCPU-minutes."]}}